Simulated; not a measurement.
{"formula": "CaMo2O(PO4)2", "space_group": "Pnma", "property": "magnetic ground state among collinear orders", "method": {"name": "r²SCAN+U (U = 2.7 eV on Mo)", "program": "dft", "known_error": "On oxides and halides with a U in our tests, it told rightly whether a magnet has a net moment or is an antiferromagnet in 158 of 184, missed measured ordered moments by 0.3 μB on average, and gave an order to 10 of 11 that really have none. Its competing phases and elements may have used any of our builds. Put on one zero, their energies agreed within 0.13 meV per atom in nine of ten, but about one magnetic run in fifty ended in another state."}, "notes": ["The moments are spins alone, and a site's is that within a sphere whose radius is about 0.4 of its atom's shortest bond. That holds only a third to three quarters of a 4d or 5d ion's spin.", "A label such as Mo1 counts that element's sites, in the structure's order.", "The gap in r²SCAN+U may be too narrow, but a U on Mo or W can also open a gap in a crystal that is really a metal."], "caution": "Some of these results are doubtful; see the notes after them.", "values": {"magnetic_order": "antiferromagnetic", "kind_of_order_is_decided_in_this_method": true, "net_moment_μB_per_formula_unit": 0.0, "site_moments_μB": {"Mo1": [1.72, -1.72], "Mo2": [1.62, -1.62]}, "list_of_orders": [{"order": "the ground state's order (spins opposed in none of the Mo1–Mo1 pairs at 3.33 Å, all of the Mo1–Mo2 pairs at 3.63 Å, all at 5.21 Å and half at 5.94 Å)", "energy_meV_per_magnetic_atom": -9.6}, {"order": "spins opposed in none of the Mo1–Mo1 pairs at 3.33 Å, all of the Mo1–Mo2 pairs at 3.63 Å, none at 5.21 Å and 3/4 at 5.94 Å", "energy_meV_per_magnetic_atom": -9.3}, {"order": "spins opposed in none of the Mo1–Mo1 pairs at 3.33 Å, all of the Mo1–Mo2 pairs at 3.63 Å, all at 5.21 Å and all at 5.94 Å", "energy_meV_per_magnetic_atom": -8.9}, {"order": "spins opposed in all of the Mo1–Mo1 pairs at 3.33 Å, half of the Mo1–Mo2 pairs at 3.63 Å, half at 5.21 Å and half at 5.94 Å", "energy_meV_per_magnetic_atom": -7.5}, {"order": "parallel spins", "energy_meV_per_magnetic_atom": 0}]}, "structure": {"cell": {"a": 14.896, "b": 6.663, "c": 7.229}, "sites": [["Ca", "4c", 0.2186, 0.25, 0.0979], ["Mo", "4a", 0, 0, 0], ["Mo", "4c", 0.1229, 0.25, 0.6357], ["P", "4c", 0.3089, 0.25, 0.5977], ["P", "4c", 0.4262, 0.25, 0.1249], ["O", "4c", 0.0634, 0.25, 0.8862], ["O", "4c", 0.2396, 0.25, 0.4371], ["O", "4c", 0.2496, 0.25, 0.7738], ["O", "4c", 0.4799, 0.25, 0.312], ["O", "4c", 0.4914, 0.25, 0.9668], ["O", "8d", 0.1339, 0.5582, 0.0961], ["O", "8d", 0.1375, 0.5685, 0.6238]], "relaxed_in": "r²SCAN+U (U = 2.7 eV on Mo)", "starting_structure": "a calculated one from the Alexandria database"}, "ground_state": {"method": "r²SCAN+U", "program": "dft", "energy_above_hull_meV_per_atom": 0}, "notes_on_the_results": {"notes": ["By their coarse meshes of k-points, the list's energies can be several meV off.", "Spins are parallel out to 3.33 Å, and opposed in all of the Mo1–Mo2 pairs at 3.61 Å and in all at 5.22 Å. The spins form alternating (100) layers, 1.8 to 3.8 Å apart.", "This is the lowest state found from 31 collinear starts. The list's distances and energies, per Mo, are from rougher runs with fewer k-points, on the structure relaxed from parallel spins. With the two compared states relaxed and with the full k-points, this state lies 10.7 meV per Mo below parallel spins. In rougher runs, whose k-points may differ, another magnetic order lies only 2.3 meV per Mo above the one that is given, and has a gap in r²SCAN+U that is about 0.4 eV wider. The list leaves out further states, from −8.3 up.", "A U works against bonds between atoms of Mo or W, and favours moments in their place. In our tests the U stretched the Mo–Mo pairs of four halides 0.6 to 0.7 Å beyond their measured lengths, which r²SCAN alone missed by 0.2 to 0.3. It stretched two other crystals' by 0.2, and left several as they were. In this crystal, atoms of Mo or W have moments, and their polyhedra share edges or faces. Not all such neighbours really bond. But if these do, their moments, their couplings and the gap may be false, and a form with shorter bonds may be more stable. An oxide may also seem much more stable than it is: of 36 with such moments, the U lowered the energy above the hull in 28, and by over 100 meV per atom in 11."]}}